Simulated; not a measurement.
{"formula": "Pb2AcPaS6", "space_group": "R3", "property": "relaxed structure and formation energy", "method": {"name": "r²SCAN+rVV10", "program": "dft", "known_error": "On compounds of Pa to Cm in our tests, with or without rVV10, it missed over 50 measured formation enthalpies by 0.07 to 0.08 eV per atom and 147 volumes by 2.2% on average."}, "notes": ["A learned potential took the relaxation's first steps, and DFT finished it. No distortion of lower symmetry was looked for, except any that an order of spins or orbitals brings, so the crystal may be unstable against one.", "The values with spin–orbit coupling rest on a further run, with no atom moved. All the others leave it out. With Pa to Cm we haven't tested the coupling's effect on the formation energy against measurement, and it can differ much between functionals and between programs.", "The hull is built from a list of measured and predicted phases of these elements, in the same method. Most of those were relaxed by a learned potential and then loosely by DFT, which in a few left the potential's cell as it was.", "In our tests the cohesive energies of Th to Cm missed by up to 1 eV per atom.", "Without spin–orbit coupling, which lowers free atoms of Tl, Pb, Bi and Po, the cohesive energy is too high.", "A label such as Pb1 counts that element's sites, in the structure's order.", "The formation energy is relative to fcc Pb, fcc Ac, tetragonal Pa and orthorhombic S₈.", "Our list of phases has no other structure of this formula, so none was compared.", "Few compounds of Pa have been made, so a missing competing phase is likelier than usual.", "Actinium and protactinium have no stable isotopes, so this crystal is radioactive.", "Without spin–orbit coupling, the gap in r²SCAN+rVV10 of a compound of Pb, Bi or Po can be far wider than the real one, as it is in PbTe and Bi₂Te₃.", "With spin–orbit coupling a gap in r²SCAN+rVV10 is usually too narrow, so it needn't be nearer the real one than the gap without."], "structure": {"cell": {"a": 7.332, "c": 18.65}, "sites": [["Pb", "3a", 0, 0, 0], ["Pb", "3a", 0, 0, 0.4929], ["Ac", "3a", 0, 0, 0.2084], ["Pa", "3a", 0, 0, 0.6996], ["S", "9b", 0.0011, 0.382, 0.4373], ["S", "9b", 0.0555, 0.6697, 0.2746]], "relaxed_in": "r²SCAN+rVV10", "before_relaxation": {"source": "a calculated one from the Alexandria database", "space_group": "R3", "cell": {"a": 7.361, "c": 19.023}, "sites": [["Pb", "3a", 0, 0, 0], ["Pb", "3a", 0, 0, 0.495], ["Ac", "3a", 0, 0, 0.2046], ["Pa", "3a", 0, 0, 0.6979], ["S", "9b", 0.0017, 0.3839, 0.4357], ["S", "9b", 0.0591, 0.6774, 0.2748]]}}, "values": {"formation_energy_eV_per_atom": -1.479, "energy_above_hull_meV_per_atom": 62, "cohesive_energy_eV_per_atom": 5.02, "band_gap_eV": 1.84, "gap_is_direct": false, "least_direct_gap_eV": 1.9, "density_g_per_cm3": 6.11, "volume_Å3_per_atom": 28.94, "magnetic_order": "none", "formation_energy_with_spin_orbit_eV_per_atom": -1.432, "band_gap_with_spin_orbit_eV": 1.59, "least_direct_gap_with_spin_orbit_eV": 1.73, "dimensions_of_bonding": 3, "is_polar": true, "nearest_neighbours_Å": {"Pa–S": 2.64, "Pb–S": 2.89, "Ac–S": 2.92}, "neighbours": {"Pb1": "6 S (3 at 2.89 and 3 at 3.00 Å) [PbS₆ octahedron, angles 75 to 107°]", "Pb2": "6 S (3 at 2.97 and 3 at 2.98 Å) [PbS₆ octahedron, angles 73 to 109°]", "Ac": "6 S (3 at 2.92 and 3 at 3.01 Å) [AcS₆ octahedron, angles 83 to 103°]", "Pa": "6 S (3 at 2.64 and 3 at 2.67 Å) [PaS₆ octahedron, angles 83 to 97°]", "S1": "1 Pa at 2.64 Å, 2 Pb at 2.98 and 3.00 Å and 1 Ac at 3.01 Å", "S2": "1 Pa at 2.67 Å, 2 Pb at 2.89 and 2.97 Å and 1 Ac at 2.92 Å"}, "shortest_distances_of_other_pairs_Å": {"Pb–Pa": 3.85, "Pb–Ac": 3.89}, "lowest_mixture_of_other_formulas": [{"formula": "PbS", "space_group": "Fm-3m", "share_of_atoms": 0.4, "formation_energy_eV_per_atom": -0.671, "structure_is_from": "the Materials Project"}, {"formula": "Ac2PaS5", "space_group": "Pnma", "share_of_atoms": 0.267, "formation_energy_eV_per_atom": -2.393, "structure_is_from": "Alexandria"}, {"formula": "Pa2S5", "space_group": "C2/c", "share_of_atoms": 0.233, "formation_energy_eV_per_atom": -1.776, "structure_is_from": "Alexandria"}, {"formula": "AcS2", "space_group": "Pnma", "share_of_atoms": 0.1, "formation_energy_eV_per_atom": -2.207, "structure_is_by_analogy": true}], "energy_above_that_mixture_meV_per_atom": 62}, "notes_on_the_results": {"notes": ["Through its 6 S, Pb1 shares a face with 1 Ac, edges with 3 Pa, and corners with 6 Pb (Pb–S–Pb 120 to 131°) and 3 Ac. Through its 6 S, Pb2 shares a face with 1 Pa, edges with 3 Ac, and corners with 6 Pb (Pb–S–Pb 120 to 131°) and 3 Pa. Through its 6 S, Ac shares a face with 1 Pb, edges with 3 Pb, and corners with 3 Pb and 6 Pa. Through its 6 S, Pa shares a face with 1 Pb, edges with 3 Pb, and corners with 3 Pb and 6 Ac.", "No moments survive from a start with parallel spins.", "The band gap is indirect, from Γ to a point near k = (0.36, −0.04, 1.49). The least direct gap lies at Γ. Here k is in the reciprocal axes of the conventional cell."]}, "run_times": {"relaxation_and_ground_state": ["The learned potential PET-MAD, first guess at the structure, which DFT may not use (10 atoms): 14 s on 4 vCPUs (AMD EPYC).", "r²SCAN+rVV10 single point, 3 runs (10 atoms): from 62 s (3×3×3 k-mesh) to 2.5 min (50 k-points, spin-polarised) on 4 vCPUs (Intel Xeon), summing to 4.9 min.", "r²SCAN+rVV10 relaxation (10 atoms, 50 k-points, 7 steps): 53 s on 16 vCPUs (AMD EPYC).", "r²SCAN+rVV10 single point with band energies (10 atoms, 50 k-points, bands at 41 k-points): 15 s on 16 vCPUs (AMD EPYC).", "r²SCAN+rVV10 single point with band energies (10 atoms, 50 k-points, bands at 26 k-points): 78 s on 4 vCPUs (Intel Xeon).", "r²SCAN+rVV10+SOC single point with band energies, 2 runs (10 atoms, 3×3×3 k-mesh): 24 s (bands at 10 k-points) and 2.2 min (with a search for the band edges over many further k-points) on 16 vCPUs (AMD EPYC).", "Together these used 85 vCPU-minutes."]}}